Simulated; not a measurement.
{"formula": "La2PdO5", "space_group": "I4/m", "property": "electric field gradients and quadrupole couplings", "method": {"name": "r²SCAN", "program": "dft", "known_error": "In our tests on 74 crystals, none a known magnet or with a U, 83 quadrupole couplings lay typically 10% from the measured ones, but small ones can be far off, and in four salts with nearly degenerate d orbitals Fe's Mössbauer splittings were mostly 1.6 to 3 times too large."}, "notes": ["The gradients are for atoms at rest. Vzz is the tensor's principal value of largest size. A coupling is the size of eQVzz/h, for the isotope's tabulated quadrupole moment Q (Stone, IAEA, INDC(NDS)-0833, 2021). A site's number counts its element's sites in the structure's order.", "The gradients are those of the magnetic state, whose order, uneven filling of the orbitals or slight distortion can give a site a gradient or an asymmetry that the structure's symmetry forbids. Where it makes a site's atoms differ, the largest is given. An NQR line leaves out the hyperfine field of that order, which would split it.", "The remaining notes are on the crystal's structure and ground state.", "Without a U, r²SCAN can turn an insulating oxide or halide with moments into a metal.", "r²SCAN can give a metal moments that are too large, or that the real one lacks, and can choose the wrong order."], "caution": "Some of these results are doubtful; see the notes after them.", "values": {"sites": {"La": {"Vzz_1e21_V_per_m2": -5.52, "asymmetry": 0.78, "Vzz_axis": "at right angles to c", "isotope": "139La", "quadrupole_coupling_size_MHz": 27.5, "highest_NQR_line_MHz": 5.51}, "Pd": {"Vzz_1e21_V_per_m2": null}, "O1": {"Vzz_1e21_V_per_m2": -0.47, "asymmetry": 0.0, "isotope": "17O", "quadrupole_coupling_size_MHz": 0.29, "highest_NQR_line_MHz": 0.087}, "O2": {"Vzz_1e21_V_per_m2": 6.38, "asymmetry": 0.56, "isotope": "17O", "quadrupole_coupling_size_MHz": 3.95, "highest_NQR_line_MHz": 1.12}}}, "structure": {"cell": {"a": 9.039, "c": 5.902}, "sites": [["La", "8h", 0.1088, 0.3198, 0], ["Pd", "4e", 0, 0, 0.2531], ["O", "4d", 0, 0.5, 0.25], ["O", "16i", 0.0946, 0.808, 0.2372]], "relaxed_in": "r²SCAN", "starting_structure": "a calculated one from the Open Quantum Materials Database"}, "ground_state": {"method": "r²SCAN", "program": "dft", "energy_above_hull_meV_per_atom": 87, "magnetic_order": "ferromagnetic"}, "notes_on_the_results": {"notes": ["In 10²¹ V/m², Vzz comes out as −1.23 (asymmetry 0.00) at Pd. That isn't given as a value, since it's what is left of large parts that cancel, on which our codes have disagreed.", "At O1 and O2, a coarser mesh of k-points may change the gradient by up to a quarter, or by 0.04 × 10²¹ V/m² where it is small.", "The remaining notes are on the crystal's structure and ground state.", "The Pd ions lie on a symmetry axis and, by a rough count from the net moment, may have their d level partly filled. Uniform strains that split it led to no clearly lower state, but no run started from a Jahn–Teller distortion that alternates from ion to ion. So r²SCAN could have missed a gap that needs such a distortion, or an order of the orbitals or charges."]}, "run_times": {"this_property": ["r²SCAN single point with electric field gradients, 2 runs (16 atoms, spin-polarised): 36 s (360 k-points) and 54 s (768 k-points) on 16 vCPUs (AMD EPYC)."]}}